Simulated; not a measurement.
{"formula": "TlCrTe2", "space_group": "P-3m1", "property": "surface energy and work function", "of": {"face": "(1 0 -1 1)", "termination": "half a plane of Te, with half a plane of Cr at 0.48 Å, half a plane of Te at 0.96 Å and Tl at 2.09 Å beneath it as cut"}, "method": {"name": "r²SCAN+rVV10 on a slab", "program": "dft", "known_error": "In our r²SCAN tests on four faces of Fe and Ni, work functions were 0.25 to 1.0 eV too low, and Fe's mean surface energy matched measurement; other magnets' are untested."}, "notes": ["The slab was started in the crystal's magnetic order, and no other was tried at the face.", "The surface stress is rough: in our test on one face of a metal, it went from 0.8 to 1.9 N/m with the mesh and the thickness.", "The moments are sizes, for each element's outermost atoms, however deep those lie. Each is within a sphere whose radius is about 0.4 of its atom's shortest bond, so a change in that bond at the face changes the value by that alone.", "The cut isn't flat, but goes round some atoms.", "The cut breaks 8.5 Tl–Te (3.42 to 3.43 Å) and 5.7 Cr–Te (2.77 Å) bonds per nm², for the two new faces together.", "The slab is bare and stoichiometric. A learned potential (PET-OMat) chose its cut and starting positions, from which r²SCAN+rVV10 relaxed it, with its middle held. A reconstruction may have been missed, and no other thickness was tried.", "The values leave out spin–orbit coupling.", "The remaining notes are on the crystal's structure and ground state.", "r²SCAN+rVV10 can give a metal moments that are too large, or that the real one lacks, and can choose the wrong order."], "caution": "The crystal's structure or ground state is in some doubt; see the notes after the results.", "structure": {"cell": {"a": 4.078, "c": 7.891}, "sites": [["Tl", "1a", 0, 0, 0], ["Cr", "1b", 0, 0, 0.5], ["Te", "2d", "1/3", "2/3", 0.3153]], "relaxed_in": "r²SCAN+rVV10", "starting_structure": "a calculated one from the Materials Project", "slab": {"atoms": 64, "thickness_A": 12.9, "surface_cell": {"a": 4.08, "b": 34.58, "gamma": 90.0}}}, "values": {"surface_energy_J_per_m2": 0.55, "work_function_eV": 4.71, "tensile_surface_stress_averaged_over_directions_N_per_m": 0.6, "outer_atoms_move_out_from_slab_middle_A": {"Te": 0.13}, "moment_within_spheres_of_topmost_atoms_μB": {"Cr": 3.31}, "their_moment_within_spheres_in_the_crystal_μB": {"Cr": 3.25}}, "ground_state": {"method": "r²SCAN+rVV10", "program": "dft", "energy_above_hull_meV_per_atom": 0, "magnetic_order": "antiferromagnetic", "kind_of_order_is_decided_in_this_method": false}, "notes_on_the_results": {"notes": ["Another cut of this face gives 0.55 J/m².", "The remaining notes are on the crystal's structure and ground state.", "The magnetic order is undecided, since the lowest states are too close to rank with confidence."]}, "run_times": {"this_property": ["The learned potential PET-OMat, first guess at the structure, which DFT may not use (16 atoms): 10 s on 4 vCPUs (Intel Xeon).", "The learned potential PET-OMat, screening and relaxations of candidate slabs, 3 runs (at most 96 atoms): from 51 s (1 face) to 3.9 min (13 faces) on 16 vCPUs (AMD EPYC), summing to 6.1 min.", "r²SCAN+rVV10 relaxation in a fixed cell, 4 runs (spin-polarised, cell with vacuum): from 2.2 min (48 atoms, 18 k-points, 5 steps) to 8.9 min (64 atoms, 18 k-points, 5 steps) on 16 vCPUs (AMD EPYC), summing to 18 min.", "r²SCAN+rVV10 single point, 7 runs (spin-polarised): from 81 s (32 atoms, 336 k-points) to 7.0 min (64 atoms, 28 k-points, cell with vacuum) on 16 vCPUs (AMD EPYC), summing to 18 min.", "Together these used 11 vCPU-hours.", "These runs were for 4 cuts of its faces together."]}}